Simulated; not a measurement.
{"formula": "AsF5", "space_group": "I4/m", "property": "point defect", "of": {"defect": "F vacancy", "site_is_one_of": [["F", "2b", 0, 0, 0.5], ["F", "8h", 0.0713, 0.2632, 0]]}, "method": {"name": "DD-RSH-CAM supercell at one k-point, with the atoms held where r²SCAN+rVV10 left them after a search in PBEsol, and corrected for its size", "program": "VASP 6.6.1, with our DFT code for the band gap and the permittivities, and pydefect 0.10.1 for the correction", "known_error": "Seven anion vacancies' levels were 0.2 eV from measured ones on average."}, "notes": ["In our tests on seven alkali halides, DD-RSH-CAM's gap was within 0.45 eV of the measured one in five, and 0.8 and 1.3 eV too wide in the two fluorides. So this gap may be too wide, and levels may lie nearer one edge or both than is given.", "The remaining notes are on the crystal's structure and ground state.", "The gap of a halide in r²SCAN+rVV10 is typically 25 to 35% too narrow, by our tests."], "caution": "Some of these results are doubtful; see the notes after them.", "values": {"host_band_gap_eV": 11.43, "stable_charges": [1, -1], "transition_levels": [{"charges": "+1/-1", "above_valence_band_eV": 7.62, "below_conduction_band_eV": 3.81}]}, "structure": {"cell": {"a": 6.21, "c": 3.782}, "sites": [["As", "2a", 0, 0, 0], ["F", "2b", 0, 0, 0.5], ["F", "8h", 0.0713, 0.2632, 0]], "relaxed_in": "r²SCAN+rVV10", "starting_structure": "a calculated one from the Alexandria database"}, "ground_state": {"method": "r²SCAN+rVV10", "program": "our DFT code", "energy_above_hull_meV_per_atom": 25, "magnetic_order": "none"}, "notes_on_the_results": {"notes": ["By its imaginary polar vibration the perfect crystal would distort at 0 K, and these numbers are for the undistorted form.", "Charges from +1 to −1 were calculated, in a supercell of 60 atoms whose images lie 9.6 Å apart. There, at one mean-value k-point, away from Γ, VASP relaxed six defect structures with PBEsol, and then, with r²SCAN+rVV10, the best at each charge that the defect held. A relaxation stops, often at its first step in the second functional, once it is predicted to gain under 4 meV more in the first or 8 meV in the second, and that gain is counted. One that runs out of steps may have up to 50 meV left. The size correction (after Kumagai and Oba) uses a static permittivity taken as 3 to over 200 by axis. In our DFT code's perturbation theory with r²SCAN a polar vibration is imaginary, at 101i cm⁻¹, so the crystal has no static permittivity of its own, and that vibration is taken as real and very soft.", "VASP then ran DD-RSH-CAM on three of the defect's structures and on the perfect cell, with the atoms held. Those are the states that were stable in r²SCAN or might become so, and the hybrid hasn't tested any other charge. The valence-band top is the perfect cell's highest level, moved by r²SCAN's step from its k-point to the true top, and the gap of 11.4 eV is DD-RSH-CAM's by our DFT code. DD-RSH-CAM's share of exact exchange falls from 100% at short range to 47% at long range, which is the inverse of the crystal's electronic permittivity, and is half way between at 0.3 Å.", "As the Fermi level rises through the gap, the defect's charge goes from +1 to −1. (+1/−1) lies 7.62 eV above the valence-band top and 3.81 eV below the conduction-band bottom. It takes more than one electron at once (negative U), and there the charge 0 lies 0.19 eV higher.", "Counting from the valence-band top, the study from r²SCAN+rVV10's energies, in HSE06's gap of 6.7 eV, has (+1/0) at 4.26 eV; (0/−1) at 4.52 eV. That puts (+1/0) 2.46 eV and (0/−1) 2.20 eV below HSE06's conduction-band bottom.", "At a charge of +1, its nearest As (at first 1.69 Å away) moves about 0.4 Å outwards. At a charge of −1, its nearest As (at first 1.69 Å away) moves about 0.25 Å inwards.", "At a charge of −1, DD-RSH-CAM leaves a force of 2.1 eV/Å, net of any in the perfect cell, on an atom, so that state might gain up to some tenths of an eV by relaxing.", "It didn't settle on every site, so a lower one may have been missed.", "The remaining notes are on the crystal's structure and ground state.", "The crystal lies 25 meV per atom above another structure of this formula, a measured one (COD 1540289) in space group P6_3/mmc, made of separate AsF₅ molecules."]}, "run_times": {"this_property": ["Our DFT code, r²SCAN DFPT permittivity and Born charges with their ground state (6 atoms, 160 k-points, further k-points of its own for the field's response): 21 s on 4 vCPUs (Intel Xeon).", "Our DFT code, RPA@r²SCAN dielectric matrix at one q-point with its ground state (6 atoms, 2×2×2 k-mesh, 655 empty bands, 150 eV screening cutoff): 10 s on 4 vCPUs (Intel Xeon).", "Our DFT code, DD-RSH-CAM single point (6 atoms, 81 k-points): 10 s on 16 vCPUs (Intel Xeon).", "Our DFT code, DD-RSH-CAM's screened stand-in single point with band energies (6 atoms, 81 k-points, bands at 1 k-point): 9 s on 16 vCPUs (AMD EPYC).", "Our DFT code, r²SCAN single point, 2 runs (6 atoms): 4 s (160 k-points) and 8 s (500 k-points) on 4 vCPUs (Intel Xeon).", "Our DFT code, r²SCAN single point with band energies, 3 runs (6 atoms): from 5 s (160 k-points, bands at 16 k-points) to 9 s (160 k-points, bands at 113 k-points) on 4 vCPUs (Intel Xeon), summing to 22 s.", "Our DFT code, HSE06 single point with band energies (6 atoms, 81 k-points, bands at 1 k-point): 7 s on 16 vCPUs (AMD EPYC).", "Our DFT code, r²SCAN DFPT Γ-point phonons, permittivity and Born charges with their ground state (6 atoms, 160 k-points, further k-points of its own for the field's response): 10 s on 16 vCPUs (AMD EPYC).", "pydefect, finite-size charge corrections, 7 runs: 4 to 8 s each on 4 vCPUs, summing to 34 s.", "Its runs, timed or not, include those on the perfect crystal, and the semilocal search for the defect's structures."]}}